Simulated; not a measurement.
{"formula": "Rb3K3PuBr8", "space_group": "R-3m", "property": "effective masses", "method": {"name": "r²SCAN+rVV10 without spin–orbit coupling or phonons, as the bare bands' conductivity masses, averaged over each edge's carriers at 300 K", "program": "The DFT code and BoltzTraP2 26.3.1"}, "notes": ["A carrier's mass is the harmonic mean over directions.", "The distance to the next band is the least at one k-point, among the states within 0.1 eV of the edge.", "Spin–orbit coupling splits a degenerate valence top, and can make the holes' density-of-states mass lighter.", "The moments are held in their order, which a real crystal may have lost at 300 K. Another order, even of nearly the same energy, can halve or double a heavy mass.", "Values are capped at 50 mₑ. A heavier mass is only rough, and the interpolation's noise can make it far too light.", "In reality an actinide's 5f bands are much changed by spin–orbit coupling and by correlation, which are left out, so the figures for any edge that is made of them are only a rough guide.", "The remaining notes are on the crystal's structure and ground state.", "A partly filled 5f shell has several states in r²SCAN, and a calculation can end in one that is up to 0.1 eV per atom above the lowest, with another gap and another ranking of the magnetic orders. In our tests, r²SCAN put plutonium's dihalides, Pu₂Cl₅ and Pu₂Br₅ 50 to 150 meV per atom below mixtures of the metal and the trihalide. That is doubtful, since a study of the phase diagram of Pu and PuCl₃ found no lower chloride (Los Alamos report LADC-5728).", "r²SCAN puts the filled 5f levels of plutonium too high and the empty ones too low, so the real gap may be much wider than r²SCAN's, as it was by 1.5 to 2 eV in our tests of three dioxides. Spin–orbit coupling, which is left out, splits the 5f bands of plutonium, and may change the band gap markedly.", "r²SCAN+rVV10 can choose the wrong magnetic order, or give one to a crystal that really has none."], "caution": "Some of these results are doubtful; see the notes after them.", "values": {"electron_mass_mₑ": 0.39, "electron_masses_by_direction_mₑ": {"in the ab plane": 0.39, "along c": 0.4}, "electron_density_of_states_mass_mₑ": 0.38, "effective_density_of_conduction_states_at_300_K_per_cm3": 5.9e+18, "distance_to_the_next_conduction_band_of_its_spin_eV": 0.43, "hole_mass_mₑ": "over 50", "hole_masses_by_direction_mₑ": {"in the ab plane": "over 50", "along c": "over 50"}, "hole_density_of_states_mass_mₑ": 23, "effective_density_of_valence_states_at_300_K_per_cm3": 2.7e+21, "distance_to_the_next_valence_band_of_its_spin_eV": 0.0}, "structure": {"cell": {"a": 9.333, "c": 23.553}, "sites": [["Rb", "9d", 0.5, 0, 0.5], ["K", "9e", 0.5, 0, 0], ["Pu", "3a", 0, 0, 0], ["Br", "6c", 0, 0, 0.2545], ["Br", "18h", 0.1542, 0.8458, 0.0731]], "relaxed_in": "r²SCAN+rVV10", "starting_structure": "a calculated one from the Alexandria database"}, "ground_state": {"method": "r²SCAN+rVV10", "program": "dft", "energy_above_hull_meV_per_atom": 29, "magnetic_order": "antiferromagnetic", "kind_of_order_is_decided_in_this_method": false}, "notes_on_the_results": {"notes": ["Holes: 130 mₑ in the ab plane and 5000 along c, with a harmonic mean of 190. Their density-of-states mass, with all bands and valleys, is 22.8 mₑ. Two bands of one spin meet at the edge, to within 5 meV.", "The gap of these bands, 0.17 eV, is well under HSE06's, 1.31, so their edges may be other states than the real ones, or have other shapes.", "The magnetic cell is twice as large as the crystal's primitive cell. That folds the bands, so the next band can be the same one, brought from another wavevector.", "A check of the slopes at some points suggests that the interpolation makes the holes about 8% too heavy.", "The remaining notes are on the crystal's structure and ground state.", "The ground state's moments on plutonium are the spins alone, without the orbital moments that spin–orbit coupling brings. The real moments on plutonium, and their order, may be quite different, or they may vanish.", "The magnetic order is undecided, since the states that were compared may fill their orbitals differently."], "on_the_method": {"known_error": "We have no test on magnets or on bands as narrow as its holes', whose masses depend strongly on the functional, and whose real carriers often hop as small polarons."}}, "run_times": {"this_property": ["r²SCAN+rVV10 single point with band energies, 8 runs (30 atoms, 32 k-points, spin-polarised): from 59 s (bands at 43 k-points) to 19 min (bands at 320 k-points) on 16 vCPUs, summing to 37 min.", "BoltzTraP2, band interpolation and Boltzmann transport (30 atoms, 10 bands, 107 irreducible k-points): 5 s on 4 vCPUs (AMD EPYC).", "Together these used 9.8 vCPU-hours."]}}